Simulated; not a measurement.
{"formula": "BiTeO4", "space_group": "C2", "property": "Seebeck coefficient against doping and temperature", "of": {"carriers": "electrons"}, "method": {"name": "Boltzmann equation at a constant relaxation time, on r²SCAN's bands with spin–orbit coupling", "program": "The DFT code and BoltzTraP2 26.3.1", "known_error": "In our only tests with gaps over 1 eV in r²SCAN, on three oxides and TiCoSb, whose gaps reach 2.2 eV, it fell short of all 14 measured coefficients, typically by a third. Our checks add no k-points between the lines that a note describes, so a value can occasionally be off by several times what they show, above all where many bands cross near an edge, as in a supercell."}, "notes": ["Each mass is that of one parabolic band with as many electrons and the same conductivity or Seebeck coefficient.", "The values without an axis are for grains of all orientations side by side. In so low a symmetry the axes are the conductivity's principal ones, which are found anew at each doping and temperature.", "While one sign of carrier conducts, the coefficient depends on how the relaxation time changes with energy, and not on its length. The second set of values has scattering in proportion to the density of states, which in doped crystals missed measurements by more, nearly always falling short, and sometimes had the wrong sign.", "Doping only moves the Fermi level in the static crystal's bands, which is crude at 10²¹ per cm³. Phonon drag and polarons are left out, and whether the crystal can be so doped or so heated isn't calculated.", "The remaining notes are on the crystal's structure and ground state.", "With spin–orbit coupling a gap in r²SCAN is usually too narrow, so it needn't be nearer the real one than the gap without."], "values": {"net_doping_per_cm3": [1e+18, 1e+19, 1e+20, 1e+21], "seebeck_coefficient_microvolt_per_K": {"300 K": [-501, -307, -144, -65], "600 K": [-635, -438, -253, -106], "900 K": [-701, -503, -310, -133]}, "seebeck_coefficient_with_scattering_by_density_of_states_microvolt_per_K": {"300 K": [-437, -241, -69, -22], "600 K": [-535, -338, -151, -43], "900 K": [-606, -408, -216, -72]}, "seebeck_coefficient_by_axis_microvolt_per_K": {"best conducting": {"300 K": [-499, -304, -142, -74], "600 K": [-639, -442, -260, -116], "900 K": [-711, -513, -319, -140]}, "second": {"300 K": [-515, -321, -157, -45], "600 K": [-636, -439, -247, -81], "900 K": [-683, -485, -289, -108]}, "third": {"300 K": [-492, -297, -129, -58], "600 K": [-616, -419, -235, -100], "900 K": [-689, -491, -298, -132]}}, "conductivity_over_relaxation_time_1e18_per_ohm_m_s": {"300 K": [0.029, 0.29, 2.7, 19], "600 K": [0.023, 0.23, 2.2, 17], "900 K": [0.019, 0.19, 1.8, 15]}, "conductivity_over_relaxation_time_by_axis_1e18_per_ohm_m_s": {"best conducting": {"300 K": [0.054, 0.53, 4.8, 37], "600 K": [0.042, 0.42, 4.0, 33], "900 K": [0.035, 0.35, 3.4, 30]}, "second": {"300 K": [0.02, 0.2, 1.9, 13], "600 K": [0.017, 0.17, 1.6, 11], "900 K": [0.013, 0.13, 1.2, 8.9]}, "third": {"300 K": [0.015, 0.15, 1.3, 7.0], "600 K": [0.01, 0.1, 0.95, 6.3], "900 K": [0.0078, 0.078, 0.74, 5.6]}}, "fermi_level_above_the_conduction_band_bottom_eV": {"300 K": [-0.09, -0.02, 0.06, 0.2], "600 K": [-0.24, -0.12, 0.01, 0.18], "900 K": [-0.43, -0.25, -0.07, 0.15]}, "conductivity_mass_in_electron_masses": {"300 K": [0.96, 0.97, 1.1, 1.5], "600 K": [1.2, 1.2, 1.3, 1.7], "900 K": [1.5, 1.5, 1.6, 1.9]}, "seebeck_mass_in_electron_masses": {"300 K": [1.1, 1.1, 1.2, 2.2], "600 K": [1.5, 1.5, 1.6, 1.9], "900 K": [1.7, 1.7, 1.7, 1.7]}, "highest_power_factor_over_relaxation_time_1e10_W_per_m_K2_s": {"300 K": 9.2, "600 K": 21, "900 K": 28}, "doping_at_that_power_factor_per_cm3": {"300 K": 6e+20, "600 K": 6e+20, "900 K": 6e+20}, "seebeck_coefficient_at_that_power_factor_microvolt_per_K": {"300 K": -84, "600 K": -141, "900 K": -170}, "with_a_coefficient_of_at_least_100_microvolt_per_K": {"highest_power_factor_over_relaxation_time_1e10_W_per_m_K2_s": {"300 K": 8.3}, "doping_at_that_power_factor_per_cm3": {"300 K": 4e+20}, "seebeck_coefficient_at_that_power_factor_microvolt_per_K": {"300 K": -100}}, "gap_of_these_bands_eV": 2.82}, "structure": {"cell": {"a": 12.788, "b": 5.608, "c": 10.306, "beta": 114.56}, "sites": [["Bi", "2a", 0, 0, 0], ["Bi", "2b", 0, 0.0673, 0.5], ["Bi", "4c", 0.2251, 0.5085, 0.0986], ["Te", "4c", -0.0006, 0.552, 0.2493], ["Te", "4c", 0.2328, 0.6301, 0.6354], ["O", "4c", 0.0685, 0.767, 0.4058], ["O", "4c", 0.0784, 0.331, 0.9065], ["O", "4c", 0.1003, 0.6675, 0.1662], ["O", "4c", 0.0989, 0.3019, 0.3584], ["O", "4c", 0.1033, 0.7924, 0.874], ["O", "4c", 0.111, 0.4527, 0.6699], ["O", "4c", 0.1833, 0.9416, 0.6541], ["O", "4c", 0.1849, 0.148, 0.1585]], "relaxed_in": "r²SCAN", "starting_structure": "a calculated one from the Alexandria database"}, "ground_state": {"method": "r²SCAN", "program": "dft", "energy_above_hull_meV_per_atom": 0, "magnetic_order": "none"}, "notes_on_the_results": {"notes": ["The bands have a gap of 2.82 eV, against a gap of 3.00 eV without spin–orbit coupling.", "Within 0.3 eV of their bottom, the conduction bands have minima at the zone-boundary point k = (1, 0, 0) (one valley) and at a point near k = (0.9, 0, −0.65) (one valley, in one spin–orbit branch, 0.30 eV higher). Here k is in the reciprocal axes of the conventional cell. Valleys with a barrier of under 15 meV between them count as one. Where the coupling parts the spins, a valley that is named for a point may lie beside it. Where two bands cross, the interpolation can make the crossing look like a valley.", "The sums count the calculated bands' states within 1.2 eV of the band edges, with BoltzTraP2's limit on the Fermi function's argument (fd._FD_XMAX) set to 60. For the second set, our script finds the mean squared velocity at each energy in bins of 0.005 meV, on up to eight randomly shifted k-meshes.", "BoltzTraP2 interpolated the bands from 866 k-points that symmetry leaves distinct, and misses further points near the edges by about 1 meV. The crystal's lattice planes lie up to 9.4 Å apart, so each k-point near a band edge was put on a line of 12 across the zone, at right angles to those planes. As a check, the sums were repeated with lines of half as many, and with a Fourier series that is smoother from one line to the next, each time with other random shifts. That changes the given tables of Seebeck coefficients and conductivities by 1% or less, with a coefficient's size taken as at least 86 μV/K and at most 500.", "The highest power factor is sought among the dopings of 10¹⁷ to 10²¹ per cm³ that give the coefficient the carriers' own sign, and leave the Fermi level within 0.5 eV of the gap. At 300 K its coefficient is under 100 μV/K in size, so the carriers' own conduction of heat would leave a poor thermoelectric.", "The remaining notes are on the crystal's structure and ground state.", "Without spin–orbit coupling, a wide gap in r²SCAN of an oxide of Bi is typically within about 10% of the measured edge of absorption."]}, "run_times": {"this_property": ["r²SCAN+SOC single point with band energies, 4 runs (24 atoms, 30 k-points): from 47 s (bands at 36 k-points) to 2.3 min (bands at 152 k-points) on 16 vCPUs (AMD EPYC), summing to 6.2 min.", "r²SCAN+SOC single point with band energies, 3 runs (24 atoms, 30 k-points, bands at 176 k-points): 6.0 to 6.3 min each on 16 vCPUs (Intel Xeon), summing to 18 min.", "BoltzTraP2, band interpolation and Boltzmann transport, 3 runs (24 atoms, 38 bands): from 19 s (644 irreducible k-points) to 21 s (866 irreducible k-points) on 4 vCPUs (AMD EPYC), summing to 61 s.", "BoltzTraP2, band interpolation and search for valleys (24 atoms, 38 bands, 344 irreducible k-points): 4 s on 4 vCPUs (Intel Xeon).", "Together these used 6.6 vCPU-hours."]}}